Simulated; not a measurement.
{"material": "amorphous Pr₀.₈Be₀.₂O₀.₈₅N₀.₃₇ on GaN", "family": "amorphous insulators on GaN and silicon carbide", "design": {"channel": "GaN", "host": "Pr", "guest": "Be", "share": 0.2, "nitrogen": 0.3}, "what": "one periodic stack of amorphous Pr₀.₈Be₀.₂O₀.₈₅N₀.₃₇ and GaN(0001), with two interfaces", "formula": "Be10Ga120Pr40H18N140O49", "method": "Quenched from the melt with the learned potential PET-MAD, and partly relaxed in r²SCAN (our DFT code) with the channel's inner planes held. The barriers use this stack's line-up, HSE06 edges for the channel, and dielectric-dependent PBE0 edges for the vibrating glass. The channel is two mirrored halves, whose backs are capped with hydrogen and face each other across a gap.", "check_against_measurements": {"summary": "Barriers for holes were compared with 18 photoemission values from three groups, mostly of simple oxides on GaN. A change of insulator within one group's values was 0.63 eV off, against 1.03 eV for predicting no change, but among the metal oxides alone it was hardly better than predicting no change. Barriers for electrons failed the same check (1.6 eV off, no better than no change), and oxynitrides, the interface's own dipole and the other properties are unchecked.", "properties": {"barrier for holes": {"bar": "missed, with an error in a change of 0.63 eV, where 0.5 was allowed and predicting no change gives 1.03", "least_change_taken_as_resolved": "0.65 eV"}}, "failed": {"barrier for electrons": "an error in a change of 1.63 eV, against a bar of 0.50 and 1.60 for predicting no change"}}, "known_limit": "Against 12 measured cases on GaN and SiC, ten of this method's conduction edges were within about 0.8 eV, as often high as low. MgO's was about 3 eV too low, and that of an oxide of Al and Ti 1.5 eV too high. So a change in the barrier for electrons between insulators was no better than predicting none. Where our DFT code holds a lanthanide's 4f shell in the core, it uses pslibrary's PAW files with an added f projector. That projector was set by agreement with VASP, so a repeat in VASP isn't wholly independent.", "caveats": ["The learned potential treated Pr as La. DFT has Pr with its 4f shell in the core, so the edges leave out any 4f levels.", "By our own rule, a cell is partly crystallised if its cations' strongest Bragg peak is over half a perfect crystal's. Glassy ones have 0.15 to 0.4 of it, and some lie between.", "The hybrid's gaps of these glasses can miss those of real films by about 2 eV either way. Silica's is 9.9 eV against a measured 8.9 (Afanas'ev and Stesmans, 2000), and MgO's barriers on GaN are 2.3 eV for holes and 0.1 for electrons, against a measured 1.2 and 2.8 (Supardan and colleagues, 2019)."], "quench_ps": 13.8, "partly_crystallised": false, "strongest_bragg_peak_of_the_cations": 0.298, "barriers_ev": {"electrons": 1.228, "holes": -1.165}, "r2scan_gap_at_one_k_point_ev": 0.832, "largest_force_left_ev_angstrom": 0.206, "structure_from_learned_potential": {"lattice_angstrom": [[9.567, 5.524, 0.0], [-9.567, 5.524, 0.0], [0.0, 0.0, 49.845]], "sites_fractional": [["Ga", 0.0037, 0.496, 0.5566], ["Ga", 0.1725, 0.8394, 0.5645], ["Ga", 0.9946, 0.9936, 0.5608], ["Ga", 0.187, 0.3285, 0.5635], ["Ga", 0.3236, 0.651, 0.5628], ["Ga", 0.3272, 0.179, 0.5599], ["Ga", 0.4802, 0.4765, 0.5623], ["Ga", 0.6526, 0.8241, 0.5658], ["Ga", 0.5042, 0.0093, 0.5642], ["Ga", 0.6697, 0.3268, 0.5548], ["Ga", 0.8248, 0.6542, 0.5684], ["Ga", 0.8369, 0.1574, 0.5688], ["N", 0.1656, 0.6685, 0.5502], ["N", 0.335, 0.0088, 0.5508], ["N", 0.1559, 0.1576, 0.5467], ["N", 0.332, 0.4983, 0.5472], ["N", 0.4889, 0.8304, 0.5516], ["N", 0.5068, 0.3297, 0.5473], ["N", 0.6567, 0.6543, 0.5532], ["N", 0.8224, 0.9895, 0.5513], ["N", 0.6782, 0.1645, 0.5498], ["N", 0.836, 0.4975, 0.5502], ["N", 0.9948, 0.8223, 0.5521], ["N", 0.0075, 0.3277, 0.5537], ["Ga", 0.169, 0.6694, 0.5102], ["Ga", 0.3338, 0.0011, 0.5112], ["Ga", 0.165, 0.1655, 0.509], ["Ga", 0.3332, 0.5003, 0.5094], ["Ga", 0.4991, 0.8328, 0.5118], ["Ga", 0.4995, 0.3334, 0.5086], ["Ga", 0.6656, 0.6657, 0.5125], ["Ga", 0.831, 0.9982, 0.5117], ["Ga", 0.6681, 0.1634, 0.5102], ["Ga", 0.8341, 0.5026, 0.5096], ["Ga", 0.9994, 0.8315, 0.5119], ["Ga", 0.0006, 0.3291, 0.5114], ["N", 0.0, 0.5, 0.4979], ["N", 0.1667, 0.8333, 0.4979], ["N", 0.0, 0.0, 0.4979], ["N", 0.1667, 0.3333, 0.4979], ["N", 0.3333, 0.6667, 0.4979], ["N", 0.3333, 0.1667, 0.4979], ["N", 0.5, 0.5, 0.4979], ["N", 0.6667, 0.8333, 0.4979], ["N", 0.5, 0.0, 0.4979], ["N", 0.6667, 0.3333, 0.4979], ["N", 0.8333, 0.6667, 0.4979], ["N", 0.8333, 0.1667, 0.4979], ["Ga", 0.0, 0.5, 0.4587], ["Ga", 0.1667, 0.8333, 0.4587], ["Ga", 0.0, 0.0, 0.4587], ["Ga", 0.1667, 0.3333, 0.4587], ["Ga", 0.3333, 0.6667, 0.4587], ["Ga", 0.3333, 0.1667, 0.4587], ["Ga", 0.5, 0.5, 0.4587], ["Ga", 0.6667, 0.8333, 0.4587], ["Ga", 0.5, 0.0, 0.4587], ["Ga", 0.6667, 0.3333, 0.4587], ["Ga", 0.8333, 0.6667, 0.4587], ["Ga", 0.8333, 0.1667, 0.4587], ["N", 0.1667, 0.6667, 0.4458], ["N", 0.3333, 1.0, 0.4458], ["N", 0.1667, 0.1667, 0.4458], ["N", 0.3333, 0.5, 0.4458], ["N", 0.5, 0.8333, 0.4458], ["N", 0.5, 0.3333, 0.4458], ["N", 0.6667, 0.6667, 0.4458], ["N", 0.8333, 1.0, 0.4458], ["N", 0.6667, 0.1667, 0.4458], ["N", 0.8333, 0.5, 0.4458], ["N", 0.0, 0.8333, 0.4458], ["N", 1.0, 0.3333, 0.4458], ["Ga", 0.1667, 0.6667, 0.4066], ["Ga", 0.3333, 1.0, 0.4066], ["Ga", 0.1667, 0.1667, 0.4066], ["Ga", 0.3333, 0.5, 0.4066], ["Ga", 0.5, 0.8333, 0.4066], ["Ga", 0.5, 0.3333, 0.4066], ["Ga", 0.6667, 0.6667, 0.4066], ["Ga", 0.8333, 1.0, 0.4066], ["Ga", 0.6667, 0.1667, 0.4066], ["Ga", 0.8333, 0.5, 0.4066], ["Ga", 0.0, 0.8333, 0.4066], ["Ga", 1.0, 0.3333, 0.4066], ["N", 0.0, 0.5, 0.3937], ["N", 0.1667, 0.8333, 0.3937], ["N", 0.0, 0.0, 0.3937], ["N", 0.1667, 0.3333, 0.3937], ["N", 0.3333, 0.6667, 0.3937], ["N", 0.3333, 0.1667, 0.3937], ["N", 0.5, 0.5, 0.3937], ["N", 0.6667, 0.8333, 0.3937], ["N", 0.5, 0.0, 0.3937], ["N", 0.6667, 0.3333, 0.3937], ["N", 0.8333, 0.6667, 0.3937], ["N", 0.8333, 0.1667, 0.3937], ["Ga", 0.0, 0.5, 0.3545], ["Ga", 0.1667, 0.8333, 0.3545], ["Ga", 0.0, 0.0, 0.3545], ["Ga", 0.1667, 0.3333, 0.3545], ["Ga", 0.3333, 0.6667, 0.3545], ["Ga", 0.3333, 0.1667, 0.3545], ["Ga", 0.5, 0.5, 0.3545], ["Ga", 0.6667, 0.8333, 0.3545], ["Ga", 0.5, 0.0, 0.3545], ["Ga", 0.6667, 0.3333, 0.3545], ["Ga", 0.8333, 0.6667, 0.3545], ["Ga", 0.8333, 0.1667, 0.3545], ["N", 0.1667, 0.6667, 0.3416], ["N", 0.3333, 1.0, 0.3416], ["N", 0.1667, 0.1667, 0.3416], ["N", 0.3333, 0.5, 0.3416], ["N", 0.5, 0.8333, 0.3416], ["N", 0.5, 0.3333, 0.3416], ["N", 0.6667, 0.6667, 0.3416], ["N", 0.8333, 1.0, 0.3416], ["N", 0.6667, 0.1667, 0.3416], ["N", 0.8333, 0.5, 0.3416], ["N", 0.0, 0.8333, 0.3416], ["N", 1.0, 0.3333, 0.3416], ["H", 0.3333, 1.0, 0.3212], ["H", 0.1667, 0.1667, 0.3212], ["H", 0.3333, 0.5, 0.3212], ["H", 0.5, 0.8333, 0.3212], ["H", 0.6667, 0.6667, 0.3212], ["H", 0.6667, 0.1667, 0.3212], ["H", 0.8333, 0.5, 0.3212], ["H", 0.0, 0.8333, 0.3212], ["H", 1.0, 0.3333, 0.3212], ["Ga", 0.9995, 0.4964, 0.0081], ["Ga", 0.1656, 0.8273, 0.9995], ["Ga", 0.0059, 0.0053, 0.9955], ["Ga", 0.1696, 0.3397, 0.9986], ["Ga", 0.3407, 0.6698, 0.0077], ["Ga", 0.3343, 0.1732, 0.0003], ["Ga", 0.5046, 0.5022, 0.9994], ["Ga", 0.6743, 0.8383, 0.9977], ["Ga", 0.5001, 0.0092, 0.9978], ["Ga", 0.6691, 0.338, 0.9998], ["Ga", 0.8361, 0.6722, 0.0081], ["Ga", 0.8295, 0.1628, 0.9976], ["N", 0.169, 0.6638, 0.0144], ["N", 0.3287, 0.9991, 0.012], ["N", 0.1672, 0.1721, 0.0118], ["N", 0.3373, 0.5013, 0.0135], ["N", 0.5057, 0.8409, 0.0112], ["N", 0.5028, 0.3384, 0.0135], ["N", 0.6683, 0.6705, 0.0133], ["N", 0.8382, 0.0006, 0.0116], ["N", 0.6677, 0.1693, 0.0136], ["N", 0.8361, 0.5039, 0.0137], ["N", 0.0049, 0.8377, 0.0125], ["N", 0.9987, 0.3295, 0.0129], ["Ga", 0.1672, 0.6682, 0.0543], ["Ga", 0.334, 0.0009, 0.0515], ["Ga", 0.1665, 0.1666, 0.0513], ["Ga", 0.3333, 0.4973, 0.053], ["Ga", 0.5041, 0.838, 0.0523], ["Ga", 0.5001, 0.3335, 0.0522], ["Ga", 0.6643, 0.6672, 0.0529], ["Ga", 0.8348, 0.0005, 0.0509], ["Ga", 0.6672, 0.1667, 0.0519], ["Ga", 0.8311, 0.4981, 0.0542], ["Ga", 0.0031, 0.8374, 0.0526], ["Ga", 0.9993, 0.3291, 0.0527], ["N", 0.0, 0.5, 0.0649], ["N", 0.1667, 0.8333, 0.0649], ["N", 0.0, 0.0, 0.0649], ["N", 0.1667, 0.3333, 0.0649], ["N", 0.3333, 0.6667, 0.0649], ["N", 0.3333, 0.1667, 0.0649], ["N", 0.5, 0.5, 0.0649], ["N", 0.6667, 0.8333, 0.0649], ["N", 0.5, 0.0, 0.0649], ["N", 0.6667, 0.3333, 0.0649], ["N", 0.8333, 0.6667, 0.0649], ["N", 0.8333, 0.1667, 0.0649], ["Ga", 0.0, 0.5, 0.1042], ["Ga", 0.1667, 0.8333, 0.1042], ["Ga", 0.0, 0.0, 0.1042], ["Ga", 0.1667, 0.3333, 0.1042], ["Ga", 0.3333, 0.6667, 0.1042], ["Ga", 0.3333, 0.1667, 0.1042], ["Ga", 0.5, 0.5, 0.1042], ["Ga", 0.6667, 0.8333, 0.1042], ["Ga", 0.5, 0.0, 0.1042], ["Ga", 0.6667, 0.3333, 0.1042], ["Ga", 0.8333, 0.6667, 0.1042], ["Ga", 0.8333, 0.1667, 0.1042], ["N", 0.1667, 0.6667, 0.1171], ["N", 0.3333, 1.0, 0.1171], ["N", 0.1667, 0.1667, 0.1171], ["N", 0.3333, 0.5, 0.1171], ["N", 0.5, 0.8333, 0.1171], ["N", 0.5, 0.3333, 0.1171], ["N", 0.6667, 0.6667, 0.1171], ["N", 0.8333, 1.0, 0.1171], ["N", 0.6667, 0.1667, 0.1171], ["N", 0.8333, 0.5, 0.1171], ["N", 0.0, 0.8333, 0.1171], ["N", 1.0, 0.3333, 0.1171], ["Ga", 0.1667, 0.6667, 0.1563], ["Ga", 0.3333, 1.0, 0.1563], ["Ga", 0.1667, 0.1667, 0.1563], ["Ga", 0.3333, 0.5, 0.1563], ["Ga", 0.5, 0.8333, 0.1563], ["Ga", 0.5, 0.3333, 0.1563], ["Ga", 0.6667, 0.6667, 0.1563], ["Ga", 0.8333, 1.0, 0.1563], ["Ga", 0.6667, 0.1667, 0.1563], ["Ga", 0.8333, 0.5, 0.1563], ["Ga", 0.0, 0.8333, 0.1563], ["Ga", 1.0, 0.3333, 0.1563], ["N", 0.0, 0.5, 0.1692], ["N", 0.1667, 0.8333, 0.1692], ["N", 0.0, 0.0, 0.1692], ["N", 0.1667, 0.3333, 0.1692], ["N", 0.3333, 0.6667, 0.1692], ["N", 0.3333, 0.1667, 0.1692], ["N", 0.5, 0.5, 0.1692], ["N", 0.6667, 0.8333, 0.1692], ["N", 0.5, 0.0, 0.1692], ["N", 0.6667, 0.3333, 0.1692], ["N", 0.8333, 0.6667, 0.1692], ["N", 0.8333, 0.1667, 0.1692], ["Ga", 0.0, 0.5, 0.2084], ["Ga", 0.1667, 0.8333, 0.2084], ["Ga", 0.0, 0.0, 0.2084], ["Ga", 0.1667, 0.3333, 0.2084], ["Ga", 0.3333, 0.6667, 0.2084], ["Ga", 0.3333, 0.1667, 0.2084], ["Ga", 0.5, 0.5, 0.2084], ["Ga", 0.6667, 0.8333, 0.2084], ["Ga", 0.5, 0.0, 0.2084], ["Ga", 0.6667, 0.3333, 0.2084], ["Ga", 0.8333, 0.6667, 0.2084], ["Ga", 0.8333, 0.1667, 0.2084], ["N", 0.1667, 0.6667, 0.2213], ["N", 0.3333, 1.0, 0.2213], ["N", 0.1667, 0.1667, 0.2213], ["N", 0.3333, 0.5, 0.2213], ["N", 0.5, 0.8333, 0.2213], ["N", 0.5, 0.3333, 0.2213], ["N", 0.6667, 0.6667, 0.2213], ["N", 0.8333, 1.0, 0.2213], ["N", 0.6667, 0.1667, 0.2213], ["N", 0.8333, 0.5, 0.2213], ["N", 0.0, 0.8333, 0.2213], ["N", 1.0, 0.3333, 0.2213], ["H", 0.3333, 1.0, 0.2417], ["H", 0.1667, 0.1667, 0.2417], ["H", 0.3333, 0.5, 0.2417], ["H", 0.5, 0.8333, 0.2417], ["H", 0.6667, 0.6667, 0.2417], ["H", 0.6667, 0.1667, 0.2417], ["H", 0.8333, 0.5, 0.2417], ["H", 0.0, 0.8333, 0.2417], ["H", 1.0, 0.3333, 0.2417], ["N", 0.84, 0.1438, 0.6076], ["Pr", 0.625, 0.2625, 0.7883], ["Pr", 0.2181, 0.6162, 0.8217], ["O", 0.6358, 0.6656, 0.6664], ["O", 0.3522, 0.4698, 0.6526], ["O", 0.7511, 0.7959, 0.7532], ["N", 0.3327, 0.8544, 0.8406], ["O", 0.3785, 0.167, 0.7836], ["O", 0.7947, 0.9676, 0.8251], ["N", 0.3465, 0.1264, 0.6638], ["N", 0.1678, 0.5228, 0.7156], ["Pr", 0.9085, 0.1851, 0.8018], ["O", 0.0326, 0.8927, 0.8415], ["Pr", 0.7887, 0.82, 0.8595], ["O", 0.6159, 0.9099, 0.8693], ["O", 0.1257, 0.3889, 0.7941], ["O", 0.4529, 0.7111, 0.7975], ["O", 0.5744, 0.3759, 0.6341], ["O", 0.8684, 0.9839, 0.9021], ["Pr", 0.1991, 0.5985, 0.943], ["Be", 0.6778, 0.1099, 0.6166], ["O", 0.0351, 0.8541, 0.7882], ["N", 0.1716, 0.3052, 0.8987], ["O", 0.4678, 0.8225, 0.7235], ["Be", 0.1631, 0.3558, 0.8683], ["Pr", 0.4692, 0.091, 0.8754], ["N", 0.8121, 0.6237, 0.6059], ["Pr", 0.2551, 0.9759, 0.9377], ["N", 0.7536, 0.1704, 0.7061], ["Pr", 0.4042, 0.3087, 0.7427], ["O", 0.1513, 0.7699, 0.9645], ["O", 0.1368, 0.6145, 0.776], ["O", 0.5851, 0.4318, 0.9064], ["Pr", 0.0329, 0.6186, 0.6913], ["O", 0.277, 0.4901, 0.8525], ["N", 0.335, 0.3234, 0.5882], ["Be", 0.9194, 0.0491, 0.6143], ["Pr", 0.7841, 0.4126, 0.9187], ["O", 0.5077, 0.5327, 0.9637], ["N", 0.5291, 0.0515, 0.6011], ["O", 0.5861, 0.6328, 0.8742], ["Pr", 0.3985, 0.8145, 0.6177], ["O", 0.9249, 0.9823, 0.6422], ["O", 0.1708, 0.1573, 0.7221], ["Be", 0.9557, 0.8137, 0.8155], ["O", 0.3131, 0.1545, 0.8448], ["O", 0.3331, 0.1478, 0.9042], ["O", 0.5613, 0.4256, 0.8182], ["O", 0.374, 0.8975, 0.906], ["Pr", 0.4798, 0.0361, 0.686], ["N", 0.0426, 0.5418, 0.9112], ["Be", 0.7137, 0.3004, 0.7035], ["Pr", 0.873, 0.8252, 0.9317], ["Pr", 0.4009, 0.6355, 0.6874], ["Pr", 0.0023, 0.193, 0.9356], ["O", 0.018, 0.0209, 0.597], ["O", 0.6634, 0.1512, 0.647], ["Pr", 0.3298, 0.3462, 0.8185], ["Pr", 0.9259, 0.617, 0.7682], ["O", 0.9643, 0.7293, 0.7284], ["O", 0.3659, 0.2009, 0.963], ["Pr", 0.7404, 0.6842, 0.7084], ["Pr", 0.6899, 0.9833, 0.7403], ["Pr", 0.5885, 0.5996, 0.623], ["Pr", 0.8151, 0.1494, 0.8683], ["Pr", 0.6208, 0.6268, 0.7866], ["O", 0.0682, 0.8839, 0.906], ["O", 0.0341, 0.2274, 0.6714], ["N", 0.4852, 0.5195, 0.7163], ["N", 0.688, 0.181, 0.9018], ["N", 0.0222, 0.0008, 0.9581], ["O", 0.6658, 0.8115, 0.9607], ["O", 0.9322, 0.121, 0.7582], ["N", 0.8194, 0.6114, 0.8808], ["O", 0.6819, 0.4736, 0.7641], ["Pr", 0.5029, 0.3764, 0.6782], ["N", 0.807, 0.1592, 0.9602], ["Pr", 0.0207, 0.2788, 0.7163], ["Pr", 0.0021, 0.8236, 0.6237], ["O", 0.887, 0.3833, 0.7809], ["Pr", 0.3801, 0.3711, 0.9267], ["Be", 0.0466, 0.4527, 0.7806], ["O", 0.2773, 0.5901, 0.5986], ["Pr", 0.1066, 0.0476, 0.6785], ["N", 0.6882, 0.2034, 0.835], ["Be", 0.6551, 0.5559, 0.8877], ["Pr", 0.4184, 0.6951, 0.8814], ["Pr", 0.2484, 0.9775, 0.8142], ["Be", 0.681, 0.1888, 0.9606], ["O", 0.5484, 0.2443, 0.7118], ["N", 0.7814, 0.4515, 0.6856], ["O", 0.0573, 0.2325, 0.8485], ["Pr", 0.1464, 0.3908, 0.6327], ["O", 0.1735, 0.3785, 0.9627], ["Pr", 0.1339, 0.0917, 0.8773], ["N", 0.5089, 0.0543, 0.9607], ["Pr", 0.5972, 0.955, 0.9279], ["Pr", 0.997, 0.9591, 0.7478], ["Pr", 0.3322, 0.6169, 0.7521], ["Be", 0.5319, 0.67, 0.9509], ["Pr", 0.7894, 0.0441, 0.6668], ["O", 0.0535, 0.816, 0.6692], ["O", 0.8106, 0.6852, 0.8169], ["Pr", 0.0718, 0.7108, 0.8787], ["O", 0.2089, 0.8609, 0.6015], ["N", 0.4354, 0.6757, 0.9277], ["Pr", 0.8011, 0.4059, 0.6396], ["N", 0.6681, 0.3308, 0.9623], ["O", 0.045, 0.5122, 0.6489], ["O", 0.4544, 0.844, 0.6623], ["O", 0.8645, 0.9468, 0.7047], ["O", 0.3898, 0.448, 0.7745], ["Be", 0.5084, 0.2056, 0.9597], ["Pr", 0.5649, 0.9298, 0.8202], ["Pr", 0.7704, 0.474, 0.8412], ["O", 0.6035, 0.7964, 0.602], ["O", 0.0067, 0.5728, 0.8387], ["O", 0.653, 0.0676, 0.7805], ["Pr", 0.4027, 0.1623, 0.6188]]}, "structure_after_r2scan": {"lattice_angstrom": [[9.567, 5.524, 0.0], [-9.567, 5.524, 0.0], [0.0, 0.0, 49.845]], "sites_fractional": [["Ga", 0.0053, 0.4976, 0.558], ["Ga", 0.1721, 0.8392, 0.5648], ["Ga", 0.995, 0.9937, 0.5618], ["Ga", 0.1876, 0.3287, 0.5641], ["Ga", 0.3228, 0.6515, 0.5635], ["Ga", 0.3277, 0.1789, 0.5605], ["Ga", 0.4812, 0.4768, 0.5634], ["Ga", 0.6503, 0.8214, 0.5661], ["Ga", 0.5047, 0.0099, 0.565], ["Ga", 0.6706, 0.3275, 0.556], ["Ga", 0.8254, 0.6577, 0.5687], ["Ga", 0.8375, 0.1565, 0.5686], ["N", 0.1657, 0.6692, 0.55], ["N", 0.3353, 0.009, 0.5509], ["N", 0.1559, 0.1576, 0.547], ["N", 0.333, 0.4989, 0.5478], ["N", 0.4886, 0.8305, 0.5517], ["N", 0.5076, 0.3302, 0.5477], ["N", 0.6565, 0.6544, 0.5529], ["N", 0.8221, 0.9873, 0.5513], ["N", 0.6783, 0.165, 0.5499], ["N", 0.8368, 0.4984, 0.5507], ["N", 0.9962, 0.8241, 0.5518], ["N", 0.008, 0.3286, 0.5534], ["Ga", 0.1686, 0.6692, 0.5107], ["Ga", 0.3338, 0.0012, 0.5116], ["Ga", 0.1647, 0.1655, 0.5095], ["Ga", 0.3333, 0.5004, 0.51], ["Ga", 0.4988, 0.8328, 0.5123], ["Ga", 0.4999, 0.3337, 0.5092], ["Ga", 0.6652, 0.6655, 0.5128], ["Ga", 0.8309, 0.9977, 0.5121], ["Ga", 0.6682, 0.1637, 0.5107], ["Ga", 0.8344, 0.5026, 0.5103], ["Ga", 0.9995, 0.8318, 0.5123], ["Ga", 0.0009, 0.3297, 0.5119], ["N", 0.0, 0.5, 0.4979], ["N", 0.1667, 0.8333, 0.4979], ["N", 0.0, 0.0, 0.4979], ["N", 0.1667, 0.3333, 0.4979], ["N", 0.3333, 0.6667, 0.4979], ["N", 0.3333, 0.1667, 0.4979], ["N", 0.5, 0.5, 0.4979], ["N", 0.6667, 0.8333, 0.4979], ["N", 0.5, 0.0, 0.4979], ["N", 0.6667, 0.3333, 0.4979], ["N", 0.8333, 0.6667, 0.4979], ["N", 0.8333, 0.1667, 0.4979], ["Ga", 0.0, 0.5, 0.4587], ["Ga", 0.1667, 0.8333, 0.4587], ["Ga", 0.0, 0.0, 0.4587], ["Ga", 0.1667, 0.3333, 0.4587], ["Ga", 0.3333, 0.6667, 0.4587], ["Ga", 0.3333, 0.1667, 0.4587], ["Ga", 0.5, 0.5, 0.4587], ["Ga", 0.6667, 0.8333, 0.4587], ["Ga", 0.5, 0.0, 0.4587], ["Ga", 0.6667, 0.3333, 0.4587], ["Ga", 0.8333, 0.6667, 0.4587], ["Ga", 0.8333, 0.1667, 0.4587], ["N", 0.1667, 0.6667, 0.4458], ["N", 0.3333, 1.0, 0.4458], ["N", 0.1667, 0.1667, 0.4458], ["N", 0.3333, 0.5, 0.4458], ["N", 0.5, 0.8333, 0.4458], ["N", 0.5, 0.3333, 0.4458], ["N", 0.6667, 0.6667, 0.4458], ["N", 0.8333, 1.0, 0.4458], ["N", 0.6667, 0.1667, 0.4458], ["N", 0.8333, 0.5, 0.4458], ["N", 0.0, 0.8333, 0.4458], ["N", 1.0, 0.3333, 0.4458], ["Ga", 0.1667, 0.6667, 0.4066], ["Ga", 0.3333, 1.0, 0.4066], ["Ga", 0.1667, 0.1667, 0.4066], ["Ga", 0.3333, 0.5, 0.4066], ["Ga", 0.5, 0.8333, 0.4066], ["Ga", 0.5, 0.3333, 0.4066], ["Ga", 0.6667, 0.6667, 0.4066], ["Ga", 0.8333, 1.0, 0.4066], ["Ga", 0.6667, 0.1667, 0.4066], ["Ga", 0.8333, 0.5, 0.4066], ["Ga", 0.0, 0.8333, 0.4066], ["Ga", 1.0, 0.3333, 0.4066], ["N", 0.0, 0.5, 0.3937], ["N", 0.1667, 0.8333, 0.3937], ["N", 0.0, 0.0, 0.3937], ["N", 0.1667, 0.3333, 0.3937], ["N", 0.3333, 0.6667, 0.3937], ["N", 0.3333, 0.1667, 0.3937], ["N", 0.5, 0.5, 0.3937], ["N", 0.6667, 0.8333, 0.3937], ["N", 0.5, 0.0, 0.3937], ["N", 0.6667, 0.3333, 0.3937], ["N", 0.8333, 0.6667, 0.3937], ["N", 0.8333, 0.1667, 0.3937], ["Ga", 0.0, 0.5, 0.3545], ["Ga", 0.1667, 0.8333, 0.3545], ["Ga", 0.0, 0.0, 0.3545], ["Ga", 0.1667, 0.3333, 0.3545], ["Ga", 0.3333, 0.6667, 0.3545], ["Ga", 0.3333, 0.1667, 0.3545], ["Ga", 0.5, 0.5, 0.3545], ["Ga", 0.6667, 0.8333, 0.3545], ["Ga", 0.5, 0.0, 0.3545], ["Ga", 0.6667, 0.3333, 0.3545], ["Ga", 0.8333, 0.6667, 0.3545], ["Ga", 0.8333, 0.1667, 0.3545], ["N", 0.1667, 0.6667, 0.3416], ["N", 0.3333, 1.0, 0.3416], ["N", 0.1667, 0.1667, 0.3416], ["N", 0.3333, 0.5, 0.3416], ["N", 0.5, 0.8333, 0.3416], ["N", 0.5, 0.3333, 0.3416], ["N", 0.6667, 0.6667, 0.3416], ["N", 0.8333, 1.0, 0.3416], ["N", 0.6667, 0.1667, 0.3416], ["N", 0.8333, 0.5, 0.3416], ["N", 0.0, 0.8333, 0.3416], ["N", 1.0, 0.3333, 0.3416], ["H", 0.3333, 1.0, 0.3212], ["H", 0.1667, 0.1667, 0.3212], ["H", 0.3333, 0.5, 0.3212], ["H", 0.5, 0.8333, 0.3212], ["H", 0.6667, 0.6667, 0.3212], ["H", 0.6667, 0.1667, 0.3212], ["H", 0.8333, 0.5, 0.3212], ["H", 0.0, 0.8333, 0.3212], ["H", 1.0, 0.3333, 0.3212], ["Ga", 0.0008, 0.499, 0.0075], ["Ga", 0.1659, 0.8294, 0.999], ["Ga", 0.004, 0.005, 0.995], ["Ga", 0.1693, 0.3402, 0.9985], ["Ga", 0.3402, 0.6718, 0.005], ["Ga", 0.3334, 0.1759, 0.9993], ["Ga", 0.5031, 0.5042, 0.9974], ["Ga", 0.6735, 0.8417, 0.9965], ["Ga", 0.5016, 0.0152, 0.9966], ["Ga", 0.6695, 0.3408, 0.9985], ["Ga", 0.8363, 0.674, 0.0067], ["Ga", 0.8284, 0.1671, 0.9972], ["N", 0.17, 0.6663, 0.0144], ["N", 0.3289, 0.0023, 0.0117], ["N", 0.1668, 0.173, 0.0119], ["N", 0.3378, 0.504, 0.013], ["N", 0.505, 0.8437, 0.0108], ["N", 0.503, 0.3417, 0.0128], ["N", 0.6678, 0.6722, 0.0123], ["N", 0.8364, 0.0026, 0.0114], ["N", 0.6676, 0.1736, 0.0135], ["N", 0.8365, 0.5057, 0.0135], ["N", 0.0048, 0.8384, 0.0127], ["N", 0.9996, 0.3323, 0.0132], ["Ga", 0.168, 0.6684, 0.0537], ["Ga", 0.3341, 0.0015, 0.0509], ["Ga", 0.1665, 0.1668, 0.0509], ["Ga", 0.3335, 0.4984, 0.0522], ["Ga", 0.5035, 0.838, 0.0514], ["Ga", 0.5001, 0.3341, 0.0514], ["Ga", 0.6641, 0.6673, 0.052], ["Ga", 0.8344, 0.0006, 0.0504], ["Ga", 0.667, 0.1671, 0.0514], ["Ga", 0.831, 0.4985, 0.0535], ["Ga", 0.0029, 0.8372, 0.0521], ["Ga", 0.9993, 0.3295, 0.0524], ["N", 0.0, 0.5, 0.0649], ["N", 0.1667, 0.8333, 0.0649], ["N", 0.0, 0.0, 0.0649], ["N", 0.1667, 0.3333, 0.0649], ["N", 0.3333, 0.6667, 0.0649], ["N", 0.3333, 0.1667, 0.0649], ["N", 0.5, 0.5, 0.0649], ["N", 0.6667, 0.8333, 0.0649], ["N", 0.5, 0.0, 0.0649], ["N", 0.6667, 0.3333, 0.0649], ["N", 0.8333, 0.6667, 0.0649], ["N", 0.8333, 0.1667, 0.0649], ["Ga", 0.0, 0.5, 0.1042], ["Ga", 0.1667, 0.8333, 0.1042], ["Ga", 0.0, 0.0, 0.1042], ["Ga", 0.1667, 0.3333, 0.1042], ["Ga", 0.3333, 0.6667, 0.1042], ["Ga", 0.3333, 0.1667, 0.1042], ["Ga", 0.5, 0.5, 0.1042], ["Ga", 0.6667, 0.8333, 0.1042], ["Ga", 0.5, 0.0, 0.1042], ["Ga", 0.6667, 0.3333, 0.1042], ["Ga", 0.8333, 0.6667, 0.1042], ["Ga", 0.8333, 0.1667, 0.1042], ["N", 0.1667, 0.6667, 0.1171], ["N", 0.3333, 1.0, 0.1171], ["N", 0.1667, 0.1667, 0.1171], ["N", 0.3333, 0.5, 0.1171], ["N", 0.5, 0.8333, 0.1171], ["N", 0.5, 0.3333, 0.1171], ["N", 0.6667, 0.6667, 0.1171], ["N", 0.8333, 1.0, 0.1171], ["N", 0.6667, 0.1667, 0.1171], ["N", 0.8333, 0.5, 0.1171], ["N", 0.0, 0.8333, 0.1171], ["N", 1.0, 0.3333, 0.1171], ["Ga", 0.1667, 0.6667, 0.1563], ["Ga", 0.3333, 1.0, 0.1563], ["Ga", 0.1667, 0.1667, 0.1563], ["Ga", 0.3333, 0.5, 0.1563], ["Ga", 0.5, 0.8333, 0.1563], ["Ga", 0.5, 0.3333, 0.1563], ["Ga", 0.6667, 0.6667, 0.1563], ["Ga", 0.8333, 1.0, 0.1563], ["Ga", 0.6667, 0.1667, 0.1563], ["Ga", 0.8333, 0.5, 0.1563], ["Ga", 0.0, 0.8333, 0.1563], ["Ga", 1.0, 0.3333, 0.1563], ["N", 0.0, 0.5, 0.1692], ["N", 0.1667, 0.8333, 0.1692], ["N", 0.0, 0.0, 0.1692], ["N", 0.1667, 0.3333, 0.1692], ["N", 0.3333, 0.6667, 0.1692], ["N", 0.3333, 0.1667, 0.1692], ["N", 0.5, 0.5, 0.1692], ["N", 0.6667, 0.8333, 0.1692], ["N", 0.5, 0.0, 0.1692], ["N", 0.6667, 0.3333, 0.1692], ["N", 0.8333, 0.6667, 0.1692], ["N", 0.8333, 0.1667, 0.1692], ["Ga", 0.0, 0.5, 0.2084], ["Ga", 0.1667, 0.8333, 0.2084], ["Ga", 0.0, 0.0, 0.2084], ["Ga", 0.1667, 0.3333, 0.2084], ["Ga", 0.3333, 0.6667, 0.2084], ["Ga", 0.3333, 0.1667, 0.2084], ["Ga", 0.5, 0.5, 0.2084], ["Ga", 0.6667, 0.8333, 0.2084], ["Ga", 0.5, 0.0, 0.2084], ["Ga", 0.6667, 0.3333, 0.2084], ["Ga", 0.8333, 0.6667, 0.2084], ["Ga", 0.8333, 0.1667, 0.2084], ["N", 0.1667, 0.6667, 0.2213], ["N", 0.3333, 1.0, 0.2213], ["N", 0.1667, 0.1667, 0.2213], ["N", 0.3333, 0.5, 0.2213], ["N", 0.5, 0.8333, 0.2213], ["N", 0.5, 0.3333, 0.2213], ["N", 0.6667, 0.6667, 0.2213], ["N", 0.8333, 1.0, 0.2213], ["N", 0.6667, 0.1667, 0.2213], ["N", 0.8333, 0.5, 0.2213], ["N", 0.0, 0.8333, 0.2213], ["N", 1.0, 0.3333, 0.2213], ["H", 0.3333, 1.0, 0.2417], ["H", 0.1667, 0.1667, 0.2417], ["H", 0.3333, 0.5, 0.2417], ["H", 0.5, 0.8333, 0.2417], ["H", 0.6667, 0.6667, 0.2417], ["H", 0.6667, 0.1667, 0.2417], ["H", 0.8333, 0.5, 0.2417], ["H", 0.0, 0.8333, 0.2417], ["H", 1.0, 0.3333, 0.2417], ["N", 0.842, 0.1418, 0.6066], ["Pr", 0.6052, 0.2745, 0.7916], ["Pr", 0.1929, 0.6272, 0.8221], ["O", 0.6516, 0.7199, 0.6694], ["O", 0.366, 0.4859, 0.6521], ["O", 0.7302, 0.7991, 0.7537], ["N", 0.3028, 0.8585, 0.8411], ["O", 0.359, 0.1742, 0.7856], ["O", 0.7758, 0.998, 0.8297], ["N", 0.34, 0.1196, 0.6644], ["N", 0.1552, 0.5152, 0.7155], ["Pr", 0.8865, 0.1937, 0.801], ["O", 0.0083, 0.9091, 0.8445], ["Pr", 0.7531, 0.8255, 0.8615], ["O", 0.5936, 0.9145, 0.8713], ["O", 0.1101, 0.3971, 0.7958], ["O", 0.4364, 0.7245, 0.7996], ["O", 0.5773, 0.3813, 0.636], ["O", 0.858, 0.9914, 0.9013], ["Pr", 0.1736, 0.583, 0.9427], ["Be", 0.6835, 0.1075, 0.6172], ["O", 0.0091, 0.8634, 0.7915], ["N", 0.1646, 0.329, 0.9006], ["O", 0.4503, 0.8247, 0.7238], ["Be", 0.1484, 0.3763, 0.8702], ["Pr", 0.4735, 0.1436, 0.8786], ["N", 0.8118, 0.6334, 0.6061], ["Pr", 0.2476, 0.9813, 0.9374], ["N", 0.7255, 0.1504, 0.7073], ["Pr", 0.3871, 0.311, 0.7442], ["O", 0.1519, 0.7701, 0.9646], ["O", 0.1201, 0.6187, 0.776], ["O", 0.5719, 0.4011, 0.894], ["Pr", 0.0145, 0.6122, 0.695], ["O", 0.2591, 0.5099, 0.8534], ["N", 0.3344, 0.3201, 0.5885], ["Be", 0.9199, 0.0494, 0.6153], ["Pr", 0.7863, 0.4306, 0.9172], ["O", 0.5017, 0.5399, 0.9618], ["N", 0.5316, 0.0527, 0.6018], ["O", 0.5574, 0.6369, 0.8843], ["Pr", 0.3968, 0.8163, 0.6189], ["O", 0.9168, 0.9758, 0.6427], ["O", 0.1604, 0.1537, 0.7236], ["Be", 0.9294, 0.8261, 0.819], ["O", 0.2903, 0.174, 0.846], ["O", 0.3116, 0.1641, 0.9063], ["O", 0.5394, 0.4433, 0.8201], ["O", 0.3761, 0.9295, 0.9049], ["Pr", 0.474, 0.0251, 0.6895], ["N", 0.0422, 0.5638, 0.9067], ["Be", 0.6928, 0.2864, 0.7072], ["Pr", 0.86, 0.823, 0.9283], ["Pr", 0.3895, 0.6283, 0.6891], ["Pr", 0.9973, 0.1865, 0.9368], ["O", 0.0183, 0.0179, 0.5978], ["O", 0.6716, 0.1403, 0.6478], ["Pr", 0.3031, 0.3605, 0.8192], ["Pr", 0.909, 0.6243, 0.7739], ["O", 0.951, 0.7271, 0.7322], ["O", 0.3639, 0.2086, 0.9625], ["Pr", 0.729, 0.6818, 0.7121], ["Pr", 0.6707, 0.9848, 0.7438], ["Pr", 0.598, 0.6116, 0.628], ["Pr", 0.8014, 0.1632, 0.8677], ["Pr", 0.5975, 0.6348, 0.7881], ["O", 0.0665, 0.9022, 0.9058], ["O", 0.0476, 0.2284, 0.671], ["N", 0.4803, 0.5138, 0.7147], ["N", 0.689, 0.1971, 0.905], ["N", 0.0183, 0.9958, 0.9581], ["O", 0.6583, 0.8179, 0.9595], ["O", 0.9146, 0.1224, 0.7591], ["N", 0.807, 0.6423, 0.8865], ["O", 0.6677, 0.4848, 0.7672], ["Pr", 0.4943, 0.362, 0.6801], ["N", 0.8134, 0.1775, 0.9604], ["Pr", 0.0013, 0.2657, 0.7147], ["Pr", 0.0043, 0.8234, 0.625], ["O", 0.871, 0.3879, 0.7813], ["Pr", 0.3757, 0.385, 0.9227], ["Be", 0.0308, 0.4575, 0.7809], ["O", 0.2671, 0.5931, 0.5986], ["Pr", 0.0989, 0.0438, 0.6799], ["N", 0.6641, 0.2277, 0.838], ["Be", 0.6379, 0.5602, 0.8896], ["Pr", 0.3877, 0.7088, 0.8836], ["Pr", 0.2241, 0.9917, 0.817], ["Be", 0.6863, 0.2042, 0.9567], ["O", 0.5314, 0.2368, 0.7157], ["N", 0.7657, 0.4397, 0.6892], ["O", 0.0401, 0.253, 0.851], ["Pr", 0.1435, 0.3921, 0.6357], ["O", 0.1682, 0.374, 0.9628], ["Pr", 0.116, 0.106, 0.8782], ["N", 0.5116, 0.0687, 0.9603], ["Pr", 0.5877, 0.9641, 0.9265], ["Pr", 0.982, 0.9601, 0.7491], ["Pr", 0.3074, 0.6198, 0.7531], ["Be", 0.5163, 0.6792, 0.951], ["Pr", 0.7486, 0.981, 0.6686], ["O", 0.0403, 0.8067, 0.6707], ["O", 0.7766, 0.7085, 0.8213], ["Pr", 0.0564, 0.7362, 0.8762], ["O", 0.2074, 0.8601, 0.6015], ["N", 0.41, 0.6913, 0.9309], ["Pr", 0.7923, 0.3856, 0.6448], ["N", 0.6692, 0.3451, 0.9608], ["O", 0.0366, 0.5085, 0.6516], ["O", 0.4693, 0.8453, 0.6626], ["O", 0.8644, 0.9495, 0.7063], ["O", 0.371, 0.46, 0.7743], ["Be", 0.5073, 0.2166, 0.9588], ["Pr", 0.5396, 0.9405, 0.8226], ["Pr", 0.7377, 0.4885, 0.8449], ["O", 0.5912, 0.7849, 0.6018], ["O", 0.9734, 0.6049, 0.833], ["O", 0.6352, 0.0778, 0.7831], ["Pr", 0.4055, 0.1683, 0.6203]]}, "definitions": "The barrier for holes is the channel's valence edge less the insulator's, and that for electrons is the insulator's conduction edge less the channel's. By our own rule, the glass's valence edge passes over one filled level for every 20 anions, which in oxides usually puts it 0.2 to 0.7 eV under the highest, and with nitrogen can put it further. Its conduction edge passes over up to as many empty levels that are spread over fewer than ten atoms.", "run_times": ["r²SCAN and HSE06 on the channel's crystal in our DFT code (4 atoms): 11 s on 16 vCPUs (Intel Xeon).", "melt, quench and vibrations of the glass with PET-MAD, 6 runs (100 atoms): 1,668 to 1,767 s each on 4 vCPUs (AMD EPYC).", "r²SCAN relaxation of the glass in our DFT code, 6 runs (100 atoms): 410 to 947 s each on 16 vCPUs (AMD EPYC, Intel Xeon).", "levels of the glass in our DFT code, once with HSE06 and twice with dielectric-dependent PBE0, 6 runs (100 atoms): 228 to 587 s each on 16 vCPUs (AMD EPYC, Intel Xeon).", "melt and quench of the insulator on the channel with PET-MAD, 10 runs (287 atoms): 1,075 to 1,785 s each on 16 vCPUs (AMD EPYC).", "r²SCAN relaxation of the stack in our DFT code, 10 runs (377 atoms): 597 to 1,697 s each on 16 vCPUs (AMD EPYC, Intel Xeon)."]}